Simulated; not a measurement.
{"formula": "EuPdH3", "space_group": "Pm-3m", "property": "surface energy and work function", "of": {"face": "(1 1 1)", "terminations": ["Pd, with EuH3 at 1.09 Å beneath it as cut", "EuH3, with Pd at 1.09 Å beneath it as cut"]}, "method": {"name": "r²SCAN on a slab", "program": "dft", "known_error": "In our r²SCAN tests on four faces of Fe and Ni, work functions were 0.25 to 1.0 eV too low, and Fe's mean surface energy matched measurement; other magnets' are untested."}, "notes": ["The slab was started in the crystal's magnetic order, and no other was tried at the face.", "The surface stress is rough: in our test on one face of a metal, it went from 0.8 to 1.9 N/m with the mesh and the thickness.", "The moments are sizes, for each element's outermost atoms, however deep those lie. Each is within a sphere whose radius is about 0.4 of its atom's shortest bond, so a change in that bond at the face changes the value by that alone.", "The cut breaks 24.1 Eu–H (2.68 Å), 24.1 Eu–Pd (3.28 Å), 12.1 Eu–Eu (3.79 Å) and 12.1 Pd–H (1.89 Å) bonds per nm², for the two new faces together.", "The slab's two sides differ, so its energy and stress are their means, and any pair of numbers is in the order of the terminations.", "The slab is bare and stoichiometric. A learned potential (PET-OMat) chose its cut and starting positions, from which r²SCAN relaxed it, with its middle held. A reconstruction may have been missed, and no other thickness was tried.", "The remaining notes are on the crystal's structure and ground state.", "r²SCAN puts Eu's filled 4f levels too high, which narrows the gap of a compound of divalent Eu or closes it, and its volume can be 5% too small.", "r²SCAN can choose the wrong magnetic order in a metal."], "values": {"mean_surface_energy_J_per_m2": 1.0, "work_function_eV": [2.95, 1.9], "mean_tensile_surface_stress_averaged_over_directions_N_per_m": 0.4, "outer_atoms_move_out_from_slab_middle_A": [{"Pd": -0.48}, {"Eu": -0.11, "H": -0.17}], "moment_within_spheres_of_topmost_atoms_μB": [{"Eu": 6.75}, {"Eu": 6.77}], "their_moment_within_spheres_in_the_crystal_μB": [{"Eu": 6.74}, {"Eu": 6.74}]}, "structure": {"cell": {"a": 3.789}, "sites": [["Eu", "1a", 0, 0, 0], ["Pd", "1b", 0.5, 0.5, 0.5], ["H", "3c", 0, 0.5, 0.5]], "relaxed_in": "r²SCAN", "starting_structure": "a measured one, of the deuterated compound, from the Crystallography Open Database", "slab": {"atoms": 25, "thickness_A": 10.9, "surface_cell": {"a": 5.36, "b": 5.36, "gamma": 60.0}}}, "ground_state": {"method": "r²SCAN", "program": "dft", "energy_above_hull_meV_per_atom": 0, "magnetic_order": "ferromagnetic"}, "notes_on_the_results": {"notes": ["Another cut of this face gives 0.96 J/m²."]}, "run_times": {"this_property": ["The learned potential PET-OMat, first guess at the structure, which DFT may not use (5 atoms): 9 s on 4 vCPUs (Intel Xeon).", "The learned potential PET-OMat, screening and relaxations of candidate slabs, 3 runs (at most 96 atoms): from 25 s (1 face) to 1.7 min (7 faces) on 16 vCPUs, summing to 3.1 min.", "r²SCAN relaxation in a fixed cell, 5 runs (spin-polarised, cell with vacuum): from 21 s (15 atoms, 100 k-points, 6 steps) to 2.2 min (50 atoms, 28 k-points, 7 steps) on 16 vCPUs (AMD EPYC), summing to 4.2 min.", "r²SCAN single point, 7 runs (spin-polarised): from 15 s (10 atoms, 2,178 k-points) to 2.0 min (50 atoms, 66 k-points, cell with vacuum) on 16 vCPUs (AMD EPYC), summing to 5.5 min.", "r²SCAN single point, 3 runs (5 atoms, spin-polarised): from 28 s (4,050 k-points) to 82 s (4,125 k-points) on 4 vCPUs (AMD EPYC), summing to 3.0 min.", "Together these used 3.6 vCPU-hours.", "These runs were for 5 cuts of its faces together."]}}